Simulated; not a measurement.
{"formula": "C13H13BrN2O4", "space_group": "P-1", "property": "band gap", "method": {"name": "HSE06, without phonons or spin–orbit coupling, but for the values that name the coupling", "program": "dft", "known_error": ""}, "notes": ["Coordinates of k are in the reciprocal axes of the conventional cell."], "values": {"band_gap_eV": 3.01, "gap_type": "indirect", "valence_top_at": "zone-boundary point k = (0, 0, 0.5)", "conduction_bottom_at": "zone-boundary point k = (0, 0.5, 0)", "least_direct_gap_eV": 3.04, "least_direct_gap_at": "zone-boundary point k = (0.5, 0, 0.5)", "band_gap_with_spin_orbit_eV": 3.01}, "structure": {"cell": {"a": 8.475, "b": 9.09, "c": 9.323, "alpha": 79.12, "beta": 64.31, "gamma": 77.49}, "sites": [["C", "2i", 0.0281, 0.2192, 0.192], ["C", "2i", 0.1292, 0.3181, 0.8959], ["C", "2i", 0.1378, 0.3135, 0.0427], ["C", "2i", 0.1482, 0.1069, 0.2573], ["C", "2i", 0.17, 0.1217, 0.3884], ["C", "2i", 0.2227, 0.4129, 0.7646], ["C", "2i", 0.2467, 0.4015, 0.0557], ["C", "2i", 0.247, 0.973, 0.1733], ["C", "2i", 0.298, 0.0183, 0.4459], ["C", "2i", 0.3261, 0.5014, 0.7823], ["C", "2i", 0.3421, 0.4952, 0.9255], ["C", "2i", 0.3944, 0.8746, 0.209], ["C", "2i", 0.4552, 0.9491, 0.3051], ["H", "2i", 0.0168, 0.944, 0.8824], ["H", "2i", 0.0545, 0.7033, 0.7178], ["H", "2i", 0.0477, 0.2487, 0.8835], ["H", "2i", 0.2167, 0.418, 0.6501], ["H", "2i", 0.2267, 0.8043, 0.9358], ["H", "2i", 0.2307, 0.9299, 0.5357], ["H", "2i", 0.2556, 0.3973, 0.1691], ["H", "2i", 0.3425, 0.0816, 0.506], ["H", "2i", 0.3481, 0.7676, 0.274], ["H", "2i", 0.4232, 0.5668, 0.9342], ["H", "2i", 0.459, 0.1354, 0.6506], ["H", "2i", 0.5031, 0.8446, 0.0957], ["H", "2i", 0.469, 0.9614, 0.7713], ["O", "2i", 0.0911, 0.8524, 0.8316], ["O", "2i", 0.2843, 0.8099, 0.006], ["O", "2i", 0.3708, 0.6368, 0.5365], ["O", "2i", 0.4705, 0.3326, 0.3444], ["N", "2i", 0.1921, 0.9421, 0.0746], ["N", "2i", 0.4158, 0.6086, 0.6489], ["Br", "2i", 0.0328, 0.2826, 0.5169]], "relaxed_in": "r²SCAN+rVV10", "starting_structure": "a measured one from the Crystallography Open Database"}, "ground_state": {"method": "r²SCAN+rVV10", "program": "dft", "energy_above_hull_meV_per_atom": 396, "band_gap_eV": 2.09, "magnetic_order": "none"}, "notes_on_the_results": {"notes": ["Spin–orbit coupling doesn't change the gap in r²SCAN on this structure, and so is taken not to change HSE06's.", "The remaining notes are on the crystal's structure and ground state.", "Its volume ends 6% smaller than in the measured structure from which it began. The calculation leaves out thermal and zero-point expansion."]}, "run_times": {"this_property": ["HSE06 single point with band energies (66 atoms, 18 k-points, bands at 6 k-points): 64 s on 32 vCPUs (Intel Xeon).", "r²SCAN single point, 2 runs (66 atoms): 15 s (80 k-points) and 16 s (18 k-points) on 16 vCPUs.", "r²SCAN single point with band energies, 2 runs (66 atoms, 18 k-points): 26 s (bands at 52 k-points) and 38 s (bands at 96 k-points) on 16 vCPUs (Intel Xeon).", "r²SCAN+SOC single point with band energies (66 atoms, 18 k-points, with a search for the band edges over many further k-points): 51 s on 16 vCPUs (Intel Xeon).", "Together these used 73 vCPU-minutes.", "Of these, the runs added for a study of the band edges with spin–orbit coupling (methods run: r²SCAN, r²SCAN+SOC) used 39 vCPU-minutes.", "A calculation may also rest on runs that weren't added for it."]}}